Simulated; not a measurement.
{"formula": "TaVRhIr", "space_group": "I-4m2", "property": "plasma frequency and Fermi velocity", "method": {"name": "r²SCAN", "program": "The DFT code and BoltzTraP2 26.3.1", "known_error": "In our tests on 28 metals, its plasma frequencies missed the measured ones by 13% in the median and were mostly too high, most of all in the magnets Fe and FeSn, at 1.7 and 2.6 times the measured."}, "notes": ["BoltzTraP2 interpolated the bands from 1412 irreducible k-points. The sums over the Fermi surface are at 300 K, without spin–orbit coupling, averaged over magnetic domains. The plasma frequency is Drude's, unscreened. All electrons are taken to have one mean free path λ, which isn't calculated. Correlations that make electrons heavier are left out.", "These are the figures of the magnetic order that is given, and can change much with that order.", "The remaining notes are on the crystal's structure and ground state.", "r²SCAN can give a metal moments that are too large, or that the real one lacks, and can choose the wrong order."], "caution": "The crystal's structure or ground state is in some doubt; see the notes after the results.", "structure": {"cell": {"a": 4, "c": 7.423}, "sites": [["Ta", "2a", 0, 0, 0], ["V", "2b", 0, 0, 0.5], ["Rh", "2c", 0, 0.5, 0.25], ["Ir", "2d", 0, 0.5, 0.75]], "relaxed_in": "r²SCAN", "starting_structure": "a calculated one from the Alexandria database"}, "values": {"plasma_frequency_eV": 4.36, "rms_fermi_velocity_1e5_m_per_s": 4.28, "resistivity_times_mean_free_path_1e-16_ohm_m2": 12.0, "lowest_plasma_frequency_eV": 4.04, "highest_plasma_frequency_eV": 4.52, "resistivity_times_mean_free_path_along_best_axis_1e-16_ohm_m2": 11.2, "resistivity_times_mean_free_path_along_worst_axis_1e-16_ohm_m2": 14.1}, "ground_state": {"method": "r²SCAN", "program": "dft", "energy_above_hull_meV_per_atom": 44, "magnetic_order": "antiferromagnetic"}, "notes_on_the_results": {"notes": ["The plasma frequency is 4.52 eV in the ab plane and 4.04 along c, with a root mean square of 4.36. On their own k-mesh, these sums have 0.59 states per eV and atom at the Fermi level.", "The resistivity times λ is 11.2 × 10⁻¹⁶ Ω m² in the ab plane and 14.1 along c, with a harmonic mean of 12.0.", "The remaining notes are on the crystal's structure and ground state.", "In its magnetic order, a distortion strains the crystal by up to 0.4%, which is averaged out in the structure that is given."]}, "run_times": {"this_property": ["r²SCAN single point with band energies, 6 runs (8 atoms, 720 k-points, spin-polarised): from 25 s (bands at 163 k-points) to 41 s (bands at 320 k-points) on 16 vCPUs (AMD EPYC), summing to 3.6 min.", "BoltzTraP2, band interpolation and Boltzmann transport, 3 runs (8 atoms, 14 bands): from 8 s (163 irreducible k-points) to 21 s (1,412 irreducible k-points) on 4 vCPUs (AMD EPYC), summing to 42 s.", "Together these used 61 vCPU-minutes."]}}